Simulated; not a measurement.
{"formula": "Sc11Ir4Al9", "space_group": "Cmmm", "property": "electric field gradients and quadrupole couplings", "method": {"name": "r²SCAN", "program": "dft", "known_error": "These runs use's own PAW data, which differ from the ground state's."}, "notes": ["The gradients are for atoms at rest. Vzz is the tensor's principal value of largest size. A coupling is the size of eQVzz/h, for the isotope's tabulated quadrupole moment Q (Stone, IAEA, INDC(NDS)-0833, 2021). A site's number counts its element's sites in the structure's order.", "Spin–orbit coupling is left out, which can move the gradients at and beside Ir. In our tests it moved some heavy elements' by next to nothing, and Bi's in Bi₂Se₃ by over half."], "caution": "Some of these results are doubtful; see the notes after them.", "values": {"sites": {"Sc1": {"Vzz_1e21_V_per_m2": -2.03, "asymmetry": 0.83, "isotope": "45Sc", "quadrupole_coupling_size_MHz": 10.8, "highest_NQR_line_MHz": 2.14}, "Sc2": {"Vzz_1e21_V_per_m2": 5.82, "asymmetry": 0.16, "isotope": "45Sc", "quadrupole_coupling_size_MHz": 31.0, "highest_NQR_line_MHz": 6.62}, "Sc3": {"Vzz_1e21_V_per_m2": -0.35, "asymmetry": 0.81, "isotope": "45Sc", "quadrupole_coupling_size_MHz": 1.85, "highest_NQR_line_MHz": 0.368}, "Sc4": {"Vzz_1e21_V_per_m2": 5.74, "asymmetry": 0.13, "isotope": "45Sc", "quadrupole_coupling_size_MHz": 30.6, "highest_NQR_line_MHz": 6.54}, "Sc5": {"Vzz_1e21_V_per_m2": 3.43, "asymmetry": 0.26, "isotope": "45Sc", "quadrupole_coupling_size_MHz": 18.2, "highest_NQR_line_MHz": 3.88}, "Ir": {"Vzz_1e21_V_per_m2": 28.7, "asymmetry": 0.97, "Vzz_axis": "along c", "isotope": "191Ir", "quadrupole_coupling_size_MHz": 566, "highest_NQR_line_MHz": 324}, "Al1": {"Vzz_1e21_V_per_m2": 1.73, "asymmetry": 0.03, "isotope": "27Al", "quadrupole_coupling_size_MHz": 6.15, "highest_NQR_line_MHz": 1.84}, "Al2": {"Vzz_1e21_V_per_m2": 1.84, "asymmetry": 0.73, "isotope": "27Al", "quadrupole_coupling_size_MHz": 6.53, "highest_NQR_line_MHz": 1.8}, "Al3": {"Vzz_1e21_V_per_m2": -2.02, "asymmetry": 0.61, "isotope": "27Al", "quadrupole_coupling_size_MHz": 7.15, "highest_NQR_line_MHz": 2.02}}}, "structure": {"cell": {"a": 13.582, "b": 20.45, "c": 3.237}, "sites": [["Sc", "2a", 0, 0, 0], ["Sc", "4g", 0.3073, 0, 0], ["Sc", "4i", 0, 0.1612, 0], ["Sc", "4i", 0, 0.3741, 0], ["Sc", "8p", 0.2344, 0.1745, 0], ["Ir", "8q", 0.1588, 0.3963, 0.5], ["Al", "2c", 0.5, 0, 0.5], ["Al", "8q", 0.1017, 0.2676, 0.5], ["Al", "8q", 0.147, 0.0699, 0.5]], "relaxed_in": "r²SCAN", "starting_structure": "a calculated one from the Alexandria database"}, "ground_state": {"method": "r²SCAN", "program": "dft", "energy_above_hull_meV_per_atom": 53, "magnetic_order": "none"}, "notes_on_the_results": {"notes": ["By Löwdin's projections in the DFT code, Ir's d orbitals hold 8.11 electrons, and dxy + dx²−y² − (dxz + dyz)/2 − dz² is +0.09, with z along the axis of Vzz. These counts move charge from anions to cations, so they compare only between sites with like neighbours, and to about 0.03 electron. A positive imbalance makes Vzz more positive, but uneven p orbitals, which aren't counted, often outweigh it.", "The gradient at Ir is less sure than the known error says.", "At Sc1, Sc2, Sc3, Sc4, Sc5, Al1, Al2 and Al3, a coarser mesh of k-points may change the gradient by up to a quarter, or by 0.04 × 10²¹ V/m² where it is small.", "Where the asymmetry is near 1, Vzz's sign and axis say little."]}, "run_times": {"this_property": ["r²SCAN single point with electric field gradients (24 atoms, 480 k-points): 6.6 min on 4 vCPUs (Intel Xeon).", "r²SCAN single point with electric field gradients on a coarser k-mesh as a check (24 atoms, 192 k-points): 73 s on 4 vCPUs (Intel Xeon).", "r²SCAN single point (24 atoms, 192 k-points): 21 s on 16 vCPUs (AMD EPYC).", "Together these used 37 vCPU-minutes."]}}